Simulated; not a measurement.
{"formula": "Rb2AgNbTe4", "space_group": "Fddd", "property": "relaxed structure and formation energy", "method": {"name": "r²SCAN+rVV10", "program": "dft"}, "notes": ["A learned potential took the relaxation's first steps, and DFT finished it. No distortion of lower symmetry was looked for, except any that an order of spins or orbitals brings, so the crystal may be unstable against one.", "The values with spin–orbit coupling rest on a further run, with no atom moved. All the others leave it out.", "The hull is built from a list of measured and predicted phases of these elements, in the same method. Most of those were relaxed by a learned potential and then loosely by DFT, which in a few left the potential's cell as it was.", "In our tests the cohesive energies of 22 transition metals missed by 0.4 eV per atom on average, and a compound carries its elements' errors in proportion.", "The formation energy is relative to bcc Rb, fcc Ag, bcc Nb and trigonal Te.", "Our list of phases has no other structure of this formula, so none was compared.", "r²SCAN+rVV10 puts Cu's and Ag's filled d levels too high, so such a compound's gap is typically 0.6 to 1.1 eV too narrow, and can close."], "values": {"formation_energy_eV_per_atom": -0.769, "energy_above_hull_meV_per_atom": 0, "cohesive_energy_eV_per_atom": 3.47, "band_gap_eV": 1.38, "gap_is_direct": false, "least_direct_gap_eV": 1.48, "density_g_per_cm3": 4.9, "volume_Å3_per_atom": 37.35, "magnetic_order": "none", "formation_energy_with_spin_orbit_eV_per_atom": -0.765, "band_gap_with_spin_orbit_eV": 1.32, "least_direct_gap_with_spin_orbit_eV": 1.42, "dimensions_of_bonding": 3, "is_polar": false, "nearest_neighbours_Å": {"Nb–Te": 2.63, "Ag–Te": 2.78, "Rb–Te": 3.71}, "neighbours": {"Rb": "8 Te at 3.71 to 3.92 Å", "Ag": "4 Te at 2.78 Å and 2 Nb at 3.18 Å [AgTe₄ tetrahedron, angles 104 to 113°]", "Nb": "4 Te at 2.63 Å and 2 Ag at 3.18 Å [NbTe₄ tetrahedron]", "Te": "1 Nb at 2.63 Å, 1 Ag at 2.78 Å (Nb–Te–Ag 72°) and 4 Rb at 3.71 to 3.92 Å"}, "lowest_mixture_of_other_formulas": [{"formula": "Rb3NbTe4", "space_group": "Pnma", "share_of_atoms": 0.556, "formation_energy_eV_per_atom": -0.991, "structure_is_by_analogy": true}, {"formula": "RbAg3Te2", "space_group": "C2/m", "share_of_atoms": 0.25, "formation_energy_eV_per_atom": -0.451, "structure_is_from": "the Materials Project"}, {"formula": "NbTe2", "space_group": "C2/m", "share_of_atoms": 0.125, "formation_energy_eV_per_atom": -0.547, "structure_is_from": "the Materials Project"}, {"formula": "NbTe4", "space_group": "P4/ncc", "share_of_atoms": 0.069, "formation_energy_eV_per_atom": -0.385, "structure_is_from": "the Materials Project"}], "energy_above_that_mixture_meV_per_atom": -11}, "structure": {"origin_choice": 2, "cell": {"a": 6.369, "b": 14.535, "c": 25.819}, "sites": [["Rb", "16g", 0.125, 0.125, 0.4427], ["Ag", "8a", 0.125, 0.125, 0.125], ["Nb", "8b", 0.125, 0.125, 0.625], ["Te", "32h", 0.1047, 0.2687, 0.9349]], "relaxed_in": "r²SCAN+rVV10", "before_relaxation": {"source": "a calculated one, made by putting other elements into a structure from the Materials Project or the Crystallography Open Database and relaxing it with the learned potential PET-OMat", "space_group": "Fddd", "origin_choice": 2, "cell": {"a": 6.45, "b": 15.062, "c": 26.226}, "sites": [["Rb", "16g", 0.125, 0.125, 0.4422], ["Ag", "8a", 0.125, 0.125, 0.125], ["Nb", "8b", 0.125, 0.125, 0.625], ["Te", "32h", 0.1034, 0.271, 0.9342]]}}, "notes_on_the_results": {"notes": ["Through its 4 Te, Ag shares edges with 2 Nb. Through its 4 Te, Nb shares edges with 2 Ag. That count leaves out Rb.", "The relaxed crystal is itself among the listed phases, one built by analogy with a form of Rb₂AgNbSe₄.", "No moments survive from a start with parallel spins.", "The band gap is indirect, from a point near k = (0.5, 0, 0) to the zone-boundary point k = (0, 0, 1). The least direct gap lies at a point near k = (0.47, 0, 0). Here k is in the reciprocal axes of the conventional cell."], "on_the_method": {"known_error": "On compounds with a large volume per atom in our tests, it missed measured formation enthalpies by 0.06 eV per atom and volumes by 1.7% on average. Its competing phases and elements may have used any of our builds. Put on one zero, their energies agreed within 0.13 meV per atom in nine of ten, but about one magnetic run in fifty ended in another state."}}, "run_times": {"relaxation_and_ground_state": ["The learned potential PET-MAD, first guess at the structure, which DFT may not use (16 atoms): 14 s on 4 vCPUs (Intel Xeon).", "r²SCAN+rVV10 single point, 2 runs (16 atoms): 16 s (12 k-points) and 26 s (20 k-points, spin-polarised) on 4 vCPUs (Intel Xeon 6975P-C).", "r²SCAN+rVV10 relaxation (16 atoms, 20 k-points, 6 steps): 27 s on 4 vCPUs (Intel Xeon 6975P-C).", "r²SCAN+rVV10 relaxation (16 atoms, 81 k-points, 2 steps): 21 s on 16 vCPUs (Intel Xeon).", "r²SCAN+rVV10 single point with band energies (16 atoms, 20 k-points, bands at 34 k-points): 79 s on 4 vCPUs (Intel Xeon Platinum 8124M).", "r²SCAN+rVV10 single point with band energies (16 atoms, 20 k-points, bands at 40 k-points): 22 s on 16 vCPUs (Intel Xeon).", "r²SCAN+rVV10+SOC single point with band energies (16 atoms, 12 k-points, bands at 10 k-points): 48 s on 16 vCPUs (AMD EPYC).", "Together these used 35 vCPU-minutes."]}}